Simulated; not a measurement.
{"formula": "RbHfSe3", "space_group": "C2/m", "property": "spin–orbit splittings at the band edges", "method": {"name": "r²SCAN with spin–orbit coupling", "program": "dft", "known_error": "In our tests on 11 semiconductors with no atom heavier than tellurium, r²SCAN's split-off energies were typically 5% under the measured ones (in Carrier and Wei, arXiv:cond-mat/0403409), while its gaps are usually too narrow, and its spin splittings have had only one test against measurement (Sakano et al., arXiv:1205.3005)."}, "notes": ["The bands, and so the gap, were made self-consistent with spin–orbit coupling, with no atom moved.", "The crystal has an inversion, which with time reversal keeps every level twofold, so no band's spins are split.", "Coordinates of k are in the reciprocal axes of the conventional cell."], "caution": "The crystal's structure or ground state is in some doubt; see the notes after the results.", "values": {"r²SCAN_gap_without_the_coupling_eV": 0.3, "r²SCAN_gap_with_the_coupling_eV": 0.3, "valence_top_at": "zone-boundary point k = (0, 0, 0.5)", "conduction_bottom_at": "zone-boundary point k = (0.5, 0.5, 0)", "valence_spin_splitting_meV": 0, "valence_spin_splitting_coefficient_α_eV_Å": 0, "conduction_spin_splitting_meV": 0, "conduction_spin_splitting_coefficient_α_eV_Å": 0}, "structure": {"cell": {"a": 17.386, "b": 3.876, "c": 10.066, "beta": 118.87}, "sites": [["Rb", "4i", 0.1042, 0, 0.2707], ["Hf", "4i", 0.3151, 0, 0.1947], ["Se", "4i", 0.1482, 0, 0.9608], ["Se", "4i", 0.2168, 0, 0.6631], ["Se", "4i", 0.4863, 0, 0.3743]], "relaxed_in": "r²SCAN+rVV10", "starting_structure": "a calculated one from the Alexandria database"}, "ground_state": {"method": "r²SCAN+rVV10", "program": "dft", "energy_above_hull_meV_per_atom": 65, "magnetic_order": "none"}, "notes_on_the_results": {"notes": ["Without the coupling, neither edge is a threefold level that lies clear of the other bands, so no split-off energy is given.", "The remaining notes are on the crystal's structure and ground state.", "In r²SCAN+rVV10, a gap as narrow as this crystal's is often half the real one, or less."]}, "run_times": {"this_property": ["r²SCAN single point, 2 runs (10 atoms): 12 s (36 k-points) and 29 s (144 k-points) on 4 vCPUs (Intel Xeon).", "r²SCAN single point with band energies, 2 runs (10 atoms, 81 k-points): 9 s (bands at 61 k-points) and 14 s (bands at 147 k-points) on 16 vCPUs (Intel Xeon).", "r²SCAN single point with band energies (10 atoms, 81 k-points, bands at 10 k-points): 18 s on 4 vCPUs (Intel Xeon).", "r²SCAN+SOC single point with band energies (10 atoms, 60 k-points, with a search for the band edges over many further k-points): 36 s on 16 vCPUs (Intel Xeon).", "Together these used 20 vCPU-minutes."]}}